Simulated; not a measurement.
{"formula": "Ag2BeSiO4", "space_group": "Pca2_1", "property": "effective masses", "method": {"name": "r²SCAN without spin–orbit coupling or phonons, as the bare bands' conductivity masses, averaged over each edge's carriers at 300 K", "program": "The DFT code and BoltzTraP2 26.3.1"}, "notes": ["A carrier's mass is the harmonic mean over directions.", "The distance to the next band is the least at one k-point, among the states within 0.1 eV of the edge.", "A density-of-states mass gives the effective density of states at 300 K, and can lie under the conductivity mass where a band isn't parabolic.", "The remaining notes are on the crystal's structure and ground state.", "r²SCAN puts Cu's and Ag's filled d levels too high, so such a compound's gap is typically 0.8 to 1.5 eV too narrow, and can close."], "caution": "Some of these results are doubtful; see the notes after them.", "structure": {"cell": {"a": 10.041, "b": 4.912, "c": 14.408}, "sites": [["Ag", "4a", 0.0056, 0.0174, 0], ["Ag", "4a", 0.0073, 0.5003, 0.3813], ["Ag", "4a", 0.2433, 0.0108, 0.6297], ["Ag", "4a", 0.2401, 0.5018, 0.7493], ["Be", "4a", 0.0053, 0.0327, 0.2505], ["Be", "4a", 0.2393, 0.4909, 0.5057], ["Si", "4a", 0.0095, 0.5334, 0.1312], ["Si", "4a", 0.2435, -0.0077, 0.8766], ["O", "4a", 0.0078, 0.7884, 0.6554], ["O", "4a", 0.0079, 0.2879, 0.7258], ["O", "4a", 0.1046, 0.3717, 0.5564], ["O", "4a", 0.1145, 0.8709, 0.821], ["O", "4a", 0.1496, 0.1018, 0.2996], ["O", "4a", 0.1578, 0.5905, 0.0876], ["O", "4a", 0.1959, 0.2441, 0.9434], ["O", "4a", 0.1938, 0.7468, 0.4393]], "relaxed_in": "r²SCAN", "starting_structure": "a calculated one from the Materials Project"}, "values": {"electron_mass_mₑ": 0.46, "electron_masses_by_direction_mₑ": {"along a": 0.43, "along b": 0.47, "along c": 0.49}, "electron_density_of_states_mass_mₑ": 0.46, "effective_density_of_conduction_states_at_300_K_per_cm3": 7.8e+18, "conduction_bottom_at": "Γ", "distance_to_the_next_conduction_band_eV": 0.67, "hole_mass_mₑ": 3.1, "hole_masses_by_direction_mₑ": {"along c": 2.5, "along a": 3.2, "along b": 3.7}, "hole_density_of_states_mass_mₑ": 2.7, "effective_density_of_valence_states_at_300_K_per_cm3": 1.1e+20, "valence_top_at": "Γ", "distance_to_the_next_valence_band_eV": 0.0}, "ground_state": {"method": "r²SCAN", "program": "dft", "energy_above_hull_meV_per_atom": 26, "magnetic_order": "none"}, "notes_on_the_results": {"notes": ["The gap of these bands, 1.23 eV, is well under HSE06's with spin–orbit coupling, 2.29, so their edges may be other states than the real ones, or have other shapes."], "on_the_method": {"known_error": "We have no test on bands as narrow as its holes', whose masses depend strongly on the functional, and whose real carriers often hop as small polarons."}}, "run_times": {"this_property": ["r²SCAN single point with band energies, 8 runs (64 atoms, 16 k-points): from 37 s (bands at 22 k-points) to 3.3 min (bands at 160 k-points) on 16 vCPUs (AMD EPYC), summing to 19 min.", "BoltzTraP2, band interpolation and Boltzmann transport (64 atoms, 11 bands, 325 irreducible k-points): 6 s on 4 vCPUs (AMD EPYC).", "Together these used 5.1 vCPU-hours."]}}